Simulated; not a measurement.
{"material": "amorphous B₀.₅Zr₀.₅O₁.₀₇N₀.₄₆ on 4H-SiC", "family": "amorphous insulators on GaN and silicon carbide", "design": {"channel": "4H-SiC", "host": "Zr", "guest": "B", "share": 0.5, "nitrogen": 0.3}, "what": "one periodic stack of amorphous B₀.₅Zr₀.₅O₁.₀₇N₀.₄₆ and 4H-SiC(0001), with two interfaces", "formula": "Zr22B22C120H24N24O53Si120", "method": "Quenched from the melt with the learned potential PET-MAD, and partly relaxed in r²SCAN with the channel's inner planes held. The barriers use this stack's line-up, HSE06 edges for the channel, and dielectric-dependent PBE0 edges for the vibrating glass. The channel is two mirrored halves, whose backs are capped with hydrogen and face each other across a gap.", "check_against_measurements": {"summary": "Barriers for holes were compared with 18 photoemission values from three groups, mostly of simple oxides on GaN. A change of insulator within one group's values was 0.63 eV off, against 1.03 eV for predicting no change, but among the metal oxides alone it was hardly better than predicting no change. Barriers for electrons failed the same check (1.6 eV off, no better than no change), and oxynitrides, the interface's own dipole and the other properties are unchecked.", "properties": {"barrier for holes": {"bar": "missed, with an error in a change of 0.63 eV, where 0.5 was allowed and predicting no change gives 1.03", "least_change_taken_as_resolved": "0.65 eV"}}, "failed": {"barrier for electrons": "an error in a change of 1.63 eV, against a bar of 0.50 and 1.60 for predicting no change"}}, "known_limit": "Against 12 measured cases on GaN and SiC, ten of this method's conduction edges were within about 0.8 eV, as often high as low. MgO's was about 3 eV too low, and that of an oxide of Al and Ti 1.5 eV too high. So a change in the barrier for electrons between insulators was no better than predicting none.", "caveats": ["By our own rule, a cell is partly crystallised if its cations' strongest Bragg peak is over half a perfect crystal's. Glassy ones have 0.15 to 0.4 of it, and some lie between.", "The hybrid's gaps of these glasses can miss those of real films by about 2 eV either way. Silica's is 9.9 eV against a measured 8.9 (Afanas'ev and Stesmans, 2000), and MgO's barriers on GaN are 2.3 eV for holes and 0.1 for electrons, against a measured 1.2 and 2.8 (Supardan and colleagues, 2019)."], "quench_ps": 13.8, "partly_crystallised": false, "strongest_bragg_peak_of_the_cations": 0.213, "barriers_ev": {"electrons": 0.099, "holes": 1.732}, "r2scan_gap_at_one_k_point_ev": 1.494, "largest_force_left_ev_angstrom": 0.054, "structure_from_learned_potential": {"lattice_angstrom": [[9.228, 5.328, 0.0], [-9.228, 5.328, 0.0], [0.0, 0.0, 44.96]], "sites_fractional": [["Si", 0.0043, 0.5047, 0.6099], ["Si", 0.1673, 0.8368, 0.61], ["Si", 0.0016, 0.0082, 0.6082], ["Si", 0.1635, 0.3363, 0.6102], ["Si", 0.3365, 0.6689, 0.6081], ["Si", 0.3307, 0.1713, 0.6103], ["Si", 0.5059, 0.5015, 0.6092], ["Si", 0.6642, 0.8324, 0.6095], ["Si", 0.4873, 0.9935, 0.611], ["Si", 0.6635, 0.331, 0.6085], ["Si", 0.8406, 0.6726, 0.6106], ["Si", 0.8289, 0.1742, 0.6097], ["C", 0.1689, 0.6705, 0.5958], ["C", 0.3285, 0.0041, 0.5953], ["C", 0.1666, 0.1721, 0.5954], ["C", 0.3353, 0.4993, 0.5959], ["C", 0.5019, 0.8349, 0.5952], ["C", 0.4993, 0.3339, 0.5956], ["C", 0.6715, 0.6696, 0.596], ["C", 0.8304, 0.0041, 0.5969], ["C", 0.6602, 0.163, 0.5958], ["C", 0.8349, 0.5029, 0.5964], ["C", 0.0009, 0.838, 0.5958], ["C", 0.9982, 0.336, 0.5954], ["Si", 0.1671, 0.6675, 0.5536], ["Si", 0.3325, 0.001, 0.5538], ["Si", 0.167, 0.1676, 0.5535], ["Si", 0.3336, 0.4993, 0.5537], ["Si", 0.5006, 0.834, 0.5535], ["Si", 0.4995, 0.3329, 0.5535], ["Si", 0.6677, 0.6671, 0.5536], ["Si", 0.8322, 0.0009, 0.5538], ["Si", 0.6652, 0.1654, 0.5538], ["Si", 0.8338, 0.5008, 0.5539], ["Si", 0.0002, 0.834, 0.5536], ["Si", 0.9995, 0.3338, 0.5536], ["C", 0.1667, 0.5, 0.5396], ["C", 0.3333, 0.8333, 0.5396], ["C", 0.1667, 1.0, 0.5396], ["C", 0.3333, 0.3333, 0.5396], ["C", 0.5, 0.6667, 0.5396], ["C", 0.5, 0.1667, 0.5396], ["C", 0.6667, 0.5, 0.5396], ["C", 0.8333, 0.8333, 0.5396], ["C", 0.6667, 1.0, 0.5396], ["C", 0.8333, 0.3333, 0.5396], ["C", 0.0, 0.6667, 0.5396], ["C", 0.0, 0.1667, 0.5396], ["Si", 0.1667, 0.5, 0.4975], ["Si", 0.3333, 0.8333, 0.4975], ["Si", 0.1667, 1.0, 0.4975], ["Si", 0.3333, 0.3333, 0.4975], ["Si", 0.5, 0.6667, 0.4975], ["Si", 0.5, 0.1667, 0.4975], ["Si", 0.6667, 0.5, 0.4975], ["Si", 0.8333, 0.8333, 0.4975], ["Si", 0.6667, 1.0, 0.4975], ["Si", 0.8333, 0.3333, 0.4975], ["Si", 0.0, 0.6667, 0.4975], ["Si", 0.0, 0.1667, 0.4975], ["C", 0.1667, 0.6667, 0.4835], ["C", 0.3333, 0.0, 0.4835], ["C", 0.1667, 0.1667, 0.4835], ["C", 0.3333, 0.5, 0.4835], ["C", 0.5, 0.8333, 0.4835], ["C", 0.5, 0.3333, 0.4835], ["C", 0.6667, 0.6667, 0.4835], ["C", 0.8333, 0.0, 0.4835], ["C", 0.6667, 0.1667, 0.4835], ["C", 0.8333, 0.5, 0.4835], ["C", 0.0, 0.8333, 0.4835], ["C", 0.0, 0.3333, 0.4835], ["Si", 0.1667, 0.6667, 0.4415], ["Si", 0.3333, 0.0, 0.4415], ["Si", 0.1667, 0.1667, 0.4415], ["Si", 0.3333, 0.5, 0.4415], ["Si", 0.5, 0.8333, 0.4415], ["Si", 0.5, 0.3333, 0.4415], ["Si", 0.6667, 0.6667, 0.4415], ["Si", 0.8333, 0.0, 0.4415], ["Si", 0.6667, 0.1667, 0.4415], ["Si", 0.8333, 0.5, 0.4415], ["Si", 0.0, 0.8333, 0.4415], ["Si", 0.0, 0.3333, 0.4415], ["C", 1.0, 0.5, 0.4276], ["C", 0.1667, 0.8333, 0.4276], ["C", 0.0, 0.0, 0.4276], ["C", 0.1667, 0.3333, 0.4276], ["C", 0.3333, 0.6667, 0.4276], ["C", 0.3333, 0.1667, 0.4276], ["C", 0.5, 0.5, 0.4276], ["C", 0.6667, 0.8333, 0.4276], ["C", 0.5, 1.0, 0.4276], ["C", 0.6667, 0.3333, 0.4276], ["C", 0.8333, 0.6667, 0.4276], ["C", 0.8333, 0.1667, 0.4276], ["Si", 1.0, 0.5, 0.3855], ["Si", 0.1667, 0.8333, 0.3855], ["Si", 0.0, 0.0, 0.3855], ["Si", 0.1667, 0.3333, 0.3855], ["Si", 0.3333, 0.6667, 0.3855], ["Si", 0.3333, 0.1667, 0.3855], ["Si", 0.5, 0.5, 0.3855], ["Si", 0.6667, 0.8333, 0.3855], ["Si", 0.5, 1.0, 0.3855], ["Si", 0.6667, 0.3333, 0.3855], ["Si", 0.8333, 0.6667, 0.3855], ["Si", 0.8333, 0.1667, 0.3855], ["C", 0.1667, 0.6667, 0.3715], ["C", 0.3333, 0.0, 0.3715], ["C", 0.1667, 0.1667, 0.3715], ["C", 0.3333, 0.5, 0.3715], ["C", 0.5, 0.8333, 0.3715], ["C", 0.5, 0.3333, 0.3715], ["C", 0.6667, 0.6667, 0.3715], ["C", 0.8333, 0.0, 0.3715], ["C", 0.6667, 0.1667, 0.3715], ["C", 0.8333, 0.5, 0.3715], ["C", 0.0, 0.8333, 0.3715], ["C", 0.0, 0.3333, 0.3715], ["H", 0.1667, 0.6667, 0.3477], ["H", 0.3333, 0.0, 0.3477], ["H", 0.1667, 0.1667, 0.3477], ["H", 0.3333, 0.5, 0.3477], ["H", 0.5, 0.8333, 0.3477], ["H", 0.5, 0.3333, 0.3477], ["H", 0.6667, 0.6667, 0.3477], ["H", 0.8333, 0.0, 0.3477], ["H", 0.6667, 0.1667, 0.3477], ["H", 0.8333, 0.5, 0.3477], ["H", 0.0, 0.8333, 0.3477], ["H", 0.0, 0.3333, 0.3477], ["Si", 0.0014, 0.5016, 0.9988], ["Si", 0.1645, 0.8335, 0.0001], ["Si", 0.0021, 0.9984, 0.0014], ["Si", 0.1684, 0.3387, 0.9981], ["Si", 0.332, 0.6691, 0.9995], ["Si", 0.3315, 0.1707, 0.0011], ["Si", 0.5028, 0.507, 0.0008], ["Si", 0.6668, 0.8379, 0.9975], ["Si", 0.4946, 0.0013, 0.998], ["Si", 0.6707, 0.3343, 0.0005], ["Si", 0.8347, 0.6689, 0.0022], ["Si", 0.8378, 0.1684, 0.9992], ["C", 0.1654, 0.6674, 0.0135], ["C", 0.3313, 0.0016, 0.0138], ["C", 0.1646, 0.1706, 0.0138], ["C", 0.3342, 0.5026, 0.0135], ["C", 0.4997, 0.8362, 0.0124], ["C", 0.503, 0.3377, 0.0138], ["C", 0.668, 0.672, 0.0137], ["C", 0.8341, 0.0008, 0.0132], ["C", 0.6672, 0.1653, 0.0129], ["C", 0.8356, 0.5014, 0.0139], ["C", 0.0008, 0.8337, 0.0163], ["C", 0.0016, 0.3363, 0.0133], ["Si", 0.1662, 0.6666, 0.0557], ["Si", 0.333, 0.9999, 0.0558], ["Si", 0.1659, 0.1676, 0.0559], ["Si", 0.3332, 0.5002, 0.0557], ["Si", 0.5002, 0.8342, 0.0551], ["Si", 0.5007, 0.3342, 0.056], ["Si", 0.6668, 0.6681, 0.056], ["Si", 0.8331, 0.9999, 0.0556], ["Si", 0.6666, 0.1659, 0.0555], ["Si", 0.8343, 0.5002, 0.0561], ["Si", 0.0005, 0.8336, 0.0571], ["Si", 0.0004, 0.3338, 0.0556], ["C", 0.1667, 0.5, 0.0699], ["C", 0.3333, 0.8333, 0.0699], ["C", 0.1667, 1.0, 0.0699], ["C", 0.3333, 0.3333, 0.0699], ["C", 0.5, 0.6667, 0.0699], ["C", 0.5, 0.1667, 0.0699], ["C", 0.6667, 0.5, 0.0699], ["C", 0.8333, 0.8333, 0.0699], ["C", 0.6667, 1.0, 0.0699], ["C", 0.8333, 0.3333, 0.0699], ["C", 0.0, 0.6667, 0.0699], ["C", 0.0, 0.1667, 0.0699], ["Si", 0.1667, 0.5, 0.112], ["Si", 0.3333, 0.8333, 0.112], ["Si", 0.1667, 1.0, 0.112], ["Si", 0.3333, 0.3333, 0.112], ["Si", 0.5, 0.6667, 0.112], ["Si", 0.5, 0.1667, 0.112], ["Si", 0.6667, 0.5, 0.112], ["Si", 0.8333, 0.8333, 0.112], ["Si", 0.6667, 1.0, 0.112], ["Si", 0.8333, 0.3333, 0.112], ["Si", 0.0, 0.6667, 0.112], ["Si", 0.0, 0.1667, 0.112], ["C", 0.1667, 0.6667, 0.126], ["C", 0.3333, 0.0, 0.126], ["C", 0.1667, 0.1667, 0.126], ["C", 0.3333, 0.5, 0.126], ["C", 0.5, 0.8333, 0.126], ["C", 0.5, 0.3333, 0.126], ["C", 0.6667, 0.6667, 0.126], ["C", 0.8333, 0.0, 0.126], ["C", 0.6667, 0.1667, 0.126], ["C", 0.8333, 0.5, 0.126], ["C", 0.0, 0.8333, 0.126], ["C", 0.0, 0.3333, 0.126], ["Si", 0.1667, 0.6667, 0.168], ["Si", 0.3333, 0.0, 0.168], ["Si", 0.1667, 0.1667, 0.168], ["Si", 0.3333, 0.5, 0.168], ["Si", 0.5, 0.8333, 0.168], ["Si", 0.5, 0.3333, 0.168], ["Si", 0.6667, 0.6667, 0.168], ["Si", 0.8333, 0.0, 0.168], ["Si", 0.6667, 0.1667, 0.168], ["Si", 0.8333, 0.5, 0.168], ["Si", 0.0, 0.8333, 0.168], ["Si", 0.0, 0.3333, 0.168], ["C", 1.0, 0.5, 0.1819], ["C", 0.1667, 0.8333, 0.1819], ["C", 0.0, 0.0, 0.1819], ["C", 0.1667, 0.3333, 0.1819], ["C", 0.3333, 0.6667, 0.1819], ["C", 0.3333, 0.1667, 0.1819], ["C", 0.5, 0.5, 0.1819], ["C", 0.6667, 0.8333, 0.1819], ["C", 0.5, 1.0, 0.1819], ["C", 0.6667, 0.3333, 0.1819], ["C", 0.8333, 0.6667, 0.1819], ["C", 0.8333, 0.1667, 0.1819], ["Si", 1.0, 0.5, 0.224], ["Si", 0.1667, 0.8333, 0.224], ["Si", 0.0, 0.0, 0.224], ["Si", 0.1667, 0.3333, 0.224], ["Si", 0.3333, 0.6667, 0.224], ["Si", 0.3333, 0.1667, 0.224], ["Si", 0.5, 0.5, 0.224], ["Si", 0.6667, 0.8333, 0.224], ["Si", 0.5, 1.0, 0.224], ["Si", 0.6667, 0.3333, 0.224], ["Si", 0.8333, 0.6667, 0.224], ["Si", 0.8333, 0.1667, 0.224], ["C", 0.1667, 0.6667, 0.238], ["C", 0.3333, 0.0, 0.238], ["C", 0.1667, 0.1667, 0.238], ["C", 0.3333, 0.5, 0.238], ["C", 0.5, 0.8333, 0.238], ["C", 0.5, 0.3333, 0.238], ["C", 0.6667, 0.6667, 0.238], ["C", 0.8333, 0.0, 0.238], ["C", 0.6667, 0.1667, 0.238], ["C", 0.8333, 0.5, 0.238], ["C", 0.0, 0.8333, 0.238], ["C", 0.0, 0.3333, 0.238], ["H", 0.1667, 0.6667, 0.2618], ["H", 0.3333, 0.0, 0.2618], ["H", 0.1667, 0.1667, 0.2618], ["H", 0.3333, 0.5, 0.2618], ["H", 0.5, 0.8333, 0.2618], ["H", 0.5, 0.3333, 0.2618], ["H", 0.6667, 0.6667, 0.2618], ["H", 0.8333, 0.0, 0.2618], ["H", 0.6667, 0.1667, 0.2618], ["H", 0.8333, 0.5, 0.2618], ["H", 0.0, 0.8333, 0.2618], ["H", 0.0, 0.3333, 0.2618], ["N", 0.1602, 0.841, 0.6491], ["Zr", 0.465, 0.6251, 0.6725], ["O", 0.3775, 0.8816, 0.8693], ["N", 0.6676, 0.123, 0.9171], ["O", 0.8543, 0.1698, 0.9624], ["O", 0.4276, 0.377, 0.8005], ["B", 0.6552, 0.8567, 0.7245], ["O", 0.9892, 0.3373, 0.906], ["N", 0.5925, 0.4825, 0.9038], ["N", 0.0021, 0.9652, 0.9626], ["B", 0.7381, 0.5359, 0.8892], ["N", 0.7619, 0.6181, 0.8617], ["Zr", 0.3552, 0.653, 0.8656], ["O", 0.2015, 0.3379, 0.8166], ["O", 0.082, 0.0505, 0.9087], ["B", 0.3016, 0.1525, 0.6755], ["B", 0.3175, 0.9421, 0.6604], ["O", 0.6635, 0.8122, 0.6474], ["B", 0.8185, 0.2125, 0.8458], ["Zr", 0.4607, 0.2245, 0.7762], ["Zr", 0.8542, 0.9974, 0.9369], ["O", 0.0747, 0.4948, 0.7242], ["O", 0.0018, 0.9434, 0.8621], ["O", 0.4333, 0.518, 0.8392], ["O", 0.7592, 0.656, 0.7925], ["O", 0.0165, 0.5075, 0.6464], ["O", 0.1462, 0.3392, 0.6464], ["N", 0.9602, 0.4869, 0.7738], ["O", 0.2721, 0.5181, 0.6938], ["B", 0.903, 0.0777, 0.7203], ["O", 0.2075, 0.6856, 0.8969], ["N", 0.1314, 0.8297, 0.9619], ["N", 0.6715, 0.3272, 0.6466], ["N", 0.6757, 0.3764, 0.7967], ["Zr", 0.084, 0.1261, 0.8345], ["O", 0.9584, 0.0636, 0.7467], ["Zr", 0.2236, 0.021, 0.9363], ["B", 0.6624, 0.253, 0.8115], ["B", 0.3302, 0.6937, 0.8058], ["O", 0.0941, 0.3651, 0.7647], ["N", 0.3272, 0.1884, 0.9637], ["O", 0.2567, 0.2105, 0.6983], ["B", 0.5709, 0.056, 0.9391], ["N", 0.2081, 0.6086, 0.8253], ["Zr", 0.0565, 0.4209, 0.8098], ["O", 0.5798, 0.4003, 0.7445], ["O", 0.3845, 0.4505, 0.7395], ["O", 0.3159, 0.6599, 0.9635], ["B", 0.5135, 0.3439, 0.8879], ["B", 0.936, 0.7374, 0.7192], ["O", 0.4454, 0.0748, 0.7495], ["B", 0.0892, 0.9648, 0.8867], ["Zr", 0.7732, 0.8179, 0.8677], ["Zr", 0.8472, 0.8767, 0.7785], ["O", 0.0008, 0.4903, 0.9611], ["N", 0.7757, 0.9611, 0.7064], ["B", 0.2494, 0.821, 0.8863], ["N", 0.9701, 0.2649, 0.8506], ["B", 0.7227, 0.0893, 0.8913], ["O", 0.5199, 0.7623, 0.7109], ["N", 0.4653, 0.7818, 0.8209], ["B", 0.7646, 0.2825, 0.6601], ["Zr", 0.7227, 0.495, 0.6759], ["O", 0.1918, 0.4389, 0.8759], ["B", 0.6068, 0.8418, 0.8196], ["Zr", 0.1951, 0.5157, 0.9328], ["Zr", 0.5112, 0.3383, 0.9435], ["Zr", 0.8531, 0.8895, 0.6715], ["B", 0.0328, 0.4461, 0.7528], ["N", 0.6826, 0.3394, 0.9622], ["O", 0.5706, 0.7537, 0.8803], ["N", 0.4743, 0.0027, 0.96], ["Zr", 0.3044, 0.6549, 0.732], ["O", 0.3819, 0.581, 0.9127], ["O", 0.5342, 0.5114, 0.6461], ["O", 0.9413, 0.7772, 0.749], ["N", 0.87, 0.693, 0.6515], ["Zr", 0.1823, 0.2615, 0.7354], ["O", 0.25, 0.7964, 0.7238], ["B", 0.0491, 0.347, 0.8779], ["O", 0.516, 0.5184, 0.9633], ["O", 0.2525, 0.1473, 0.7572], ["O", 0.3526, 0.6606, 0.6438], ["O", 0.7992, 0.7997, 0.9125], ["O", 0.3228, 0.6779, 0.7752], ["O", 0.5237, 0.1397, 0.8161], ["O", 0.8265, 0.2054, 0.6472], ["O", 0.8465, 0.5877, 0.7155], ["O", 0.6727, 0.8383, 0.7537], ["O", 0.8212, 0.4835, 0.9011], ["O", 0.2664, 0.127, 0.8407], ["Zr", 0.0518, 0.3959, 0.678], ["O", 0.9965, 0.0223, 0.6449], ["B", 0.3497, 0.4129, 0.819], ["Zr", 0.629, 0.5099, 0.8262], ["N", 0.0108, 0.8367, 0.6954], ["O", 0.7917, 0.2549, 0.8186], ["O", 0.7022, 0.1417, 0.8643], ["O", 0.5442, 0.3304, 0.8581], ["N", 0.4241, 0.2079, 0.9032], ["Zr", 0.8047, 0.5353, 0.7634], ["B", 0.9909, 0.8203, 0.962], ["B", 0.5081, 0.4583, 0.7287], ["O", 0.8048, 0.0255, 0.8918], ["O", 0.1734, 0.36, 0.9616], ["O", 0.5675, 0.5225, 0.7014], ["O", 0.0283, 0.0197, 0.799], ["N", 0.6719, 0.8436, 0.9587], ["N", 0.4423, 0.9621, 0.6466], ["B", 0.0266, 0.7878, 0.665], ["O", 0.8183, 0.3499, 0.6871], ["N", 0.1966, 0.9216, 0.8899], ["Zr", 0.2597, 0.9862, 0.7261], ["O", 0.3211, 0.1972, 0.6463], ["Zr", 0.5866, 0.6725, 0.9268], ["Zr", 0.4044, 0.0931, 0.8626], ["Zr", 0.8335, 0.3535, 0.9324], ["N", 0.3253, 0.0384, 0.6846], ["N", 0.7494, 0.8894, 0.8215], ["O", 0.8601, 0.692, 0.9655], ["O", 0.9957, 0.2082, 0.7058]]}, "structure_after_r2scan": {"lattice_angstrom": [[9.228, 5.328, 0.0], [-9.228, 5.328, 0.0], [0.0, 0.0, 44.96]], "sites_fractional": [["Si", 0.0042, 0.5011, 0.6101], ["Si", 0.1674, 0.8334, 0.6099], ["Si", 0.0015, 0.0049, 0.6084], ["Si", 0.1633, 0.333, 0.6101], ["Si", 0.3369, 0.6668, 0.6083], ["Si", 0.3304, 0.1679, 0.6105], ["Si", 0.5047, 0.4987, 0.6091], ["Si", 0.6643, 0.8295, 0.6096], ["Si", 0.4874, 0.9899, 0.6109], ["Si", 0.6634, 0.3281, 0.6088], ["Si", 0.8397, 0.6692, 0.6106], ["Si", 0.8291, 0.1707, 0.6095], ["C", 0.1689, 0.6674, 0.5958], ["C", 0.3289, 0.0019, 0.5953], ["C", 0.1665, 0.1691, 0.5956], ["C", 0.3345, 0.497, 0.5959], ["C", 0.5023, 0.8323, 0.595], ["C", 0.4989, 0.3312, 0.5958], ["C", 0.6709, 0.6668, 0.596], ["C", 0.8308, 0.0014, 0.597], ["C", 0.6605, 0.1607, 0.5957], ["C", 0.8348, 0.5002, 0.5966], ["C", 0.0009, 0.8355, 0.5959], ["C", 0.9982, 0.3332, 0.5954], ["Si", 0.1671, 0.6669, 0.5537], ["Si", 0.3323, 0.0006, 0.5538], ["Si", 0.1669, 0.1671, 0.5536], ["Si", 0.3334, 0.4989, 0.5537], ["Si", 0.5009, 0.8335, 0.5535], ["Si", 0.4993, 0.3323, 0.5536], ["Si", 0.6677, 0.6667, 0.5537], ["Si", 0.8321, 0.0004, 0.5539], ["Si", 0.6651, 0.1649, 0.5538], ["Si", 0.8339, 0.5004, 0.554], ["Si", 0.0003, 0.8336, 0.5537], ["Si", 0.9996, 0.3334, 0.5536], ["C", 0.1667, 0.5, 0.5396], ["C", 0.3333, 0.8333, 0.5396], ["C", 0.1667, 1.0, 0.5396], ["C", 0.3333, 0.3333, 0.5396], ["C", 0.5, 0.6667, 0.5396], ["C", 0.5, 0.1667, 0.5396], ["C", 0.6667, 0.5, 0.5396], ["C", 0.8333, 0.8333, 0.5396], ["C", 0.6667, 1.0, 0.5396], ["C", 0.8333, 0.3333, 0.5396], ["C", 0.0, 0.6667, 0.5396], ["C", 0.0, 0.1667, 0.5396], ["Si", 0.1667, 0.5, 0.4975], ["Si", 0.3333, 0.8333, 0.4975], ["Si", 0.1667, 1.0, 0.4975], ["Si", 0.3333, 0.3333, 0.4975], ["Si", 0.5, 0.6667, 0.4975], ["Si", 0.5, 0.1667, 0.4975], ["Si", 0.6667, 0.5, 0.4975], ["Si", 0.8333, 0.8333, 0.4975], ["Si", 0.6667, 1.0, 0.4975], ["Si", 0.8333, 0.3333, 0.4975], ["Si", 0.0, 0.6667, 0.4975], ["Si", 0.0, 0.1667, 0.4975], ["C", 0.1667, 0.6667, 0.4835], ["C", 0.3333, 0.0, 0.4835], ["C", 0.1667, 0.1667, 0.4835], ["C", 0.3333, 0.5, 0.4835], ["C", 0.5, 0.8333, 0.4835], ["C", 0.5, 0.3333, 0.4835], ["C", 0.6667, 0.6667, 0.4835], ["C", 0.8333, 0.0, 0.4835], ["C", 0.6667, 0.1667, 0.4835], ["C", 0.8333, 0.5, 0.4835], ["C", 0.0, 0.8333, 0.4835], ["C", 0.0, 0.3333, 0.4835], ["Si", 0.1667, 0.6667, 0.4415], ["Si", 0.3333, 0.0, 0.4415], ["Si", 0.1667, 0.1667, 0.4415], ["Si", 0.3333, 0.5, 0.4415], ["Si", 0.5, 0.8333, 0.4415], ["Si", 0.5, 0.3333, 0.4415], ["Si", 0.6667, 0.6667, 0.4415], ["Si", 0.8333, 0.0, 0.4415], ["Si", 0.6667, 0.1667, 0.4415], ["Si", 0.8333, 0.5, 0.4415], ["Si", 0.0, 0.8333, 0.4415], ["Si", 0.0, 0.3333, 0.4415], ["C", 1.0, 0.5, 0.4276], ["C", 0.1667, 0.8333, 0.4276], ["C", 0.0, 0.0, 0.4276], ["C", 0.1667, 0.3333, 0.4276], ["C", 0.3333, 0.6667, 0.4276], ["C", 0.3333, 0.1667, 0.4276], ["C", 0.5, 0.5, 0.4276], ["C", 0.6667, 0.8333, 0.4276], ["C", 0.5, 1.0, 0.4276], ["C", 0.6667, 0.3333, 0.4276], ["C", 0.8333, 0.6667, 0.4276], ["C", 0.8333, 0.1667, 0.4276], ["Si", 1.0, 0.5, 0.3855], ["Si", 0.1667, 0.8333, 0.3855], ["Si", 0.0, 0.0, 0.3855], ["Si", 0.1667, 0.3333, 0.3855], ["Si", 0.3333, 0.6667, 0.3855], ["Si", 0.3333, 0.1667, 0.3855], ["Si", 0.5, 0.5, 0.3855], ["Si", 0.6667, 0.8333, 0.3855], ["Si", 0.5, 1.0, 0.3855], ["Si", 0.6667, 0.3333, 0.3855], ["Si", 0.8333, 0.6667, 0.3855], ["Si", 0.8333, 0.1667, 0.3855], ["C", 0.1667, 0.6667, 0.3715], ["C", 0.3333, 0.0, 0.3715], ["C", 0.1667, 0.1667, 0.3715], ["C", 0.3333, 0.5, 0.3715], ["C", 0.5, 0.8333, 0.3715], ["C", 0.5, 0.3333, 0.3715], ["C", 0.6667, 0.6667, 0.3715], ["C", 0.8333, 0.0, 0.3715], ["C", 0.6667, 0.1667, 0.3715], ["C", 0.8333, 0.5, 0.3715], ["C", 0.0, 0.8333, 0.3715], ["C", 0.0, 0.3333, 0.3715], ["H", 0.1667, 0.6667, 0.3477], ["H", 0.3333, 0.0, 0.3477], ["H", 0.1667, 0.1667, 0.3477], ["H", 0.3333, 0.5, 0.3477], ["H", 0.5, 0.8333, 0.3477], ["H", 0.5, 0.3333, 0.3477], ["H", 0.6667, 0.6667, 0.3477], ["H", 0.8333, 0.0, 0.3477], ["H", 0.6667, 0.1667, 0.3477], ["H", 0.8333, 0.5, 0.3477], ["H", 0.0, 0.8333, 0.3477], ["H", 0.0, 0.3333, 0.3477], ["Si", 0.0008, 0.499, 0.9991], ["Si", 0.1647, 0.8314, 0.0001], ["Si", 0.0017, 0.9967, 0.0009], ["Si", 0.1681, 0.3362, 0.9983], ["Si", 0.3312, 0.6663, 0.9996], ["Si", 0.3311, 0.1679, 0.0011], ["Si", 0.5026, 0.5035, 0.0006], ["Si", 0.6653, 0.8343, 0.9976], ["Si", 0.4942, 0.9986, 0.9981], ["Si", 0.6702, 0.3318, 0.0004], ["Si", 0.8341, 0.6666, 0.002], ["Si", 0.8369, 0.1662, 0.9994], ["C", 0.1653, 0.6653, 0.0136], ["C", 0.3314, 0.9996, 0.0139], ["C", 0.1644, 0.1684, 0.0137], ["C", 0.3346, 0.5006, 0.0134], ["C", 0.4988, 0.8336, 0.0125], ["C", 0.5025, 0.3352, 0.0138], ["C", 0.6674, 0.669, 0.0136], ["C", 0.8336, 0.9987, 0.0131], ["C", 0.6668, 0.1632, 0.013], ["C", 0.8352, 0.4996, 0.0138], ["C", 0.0003, 0.832, 0.0162], ["C", 0.0011, 0.334, 0.0134], ["Si", 0.166, 0.6663, 0.0558], ["Si", 0.3328, 0.9994, 0.0558], ["Si", 0.1657, 0.1671, 0.0559], ["Si", 0.3333, 0.4999, 0.0557], ["Si", 0.5, 0.8336, 0.0552], ["Si", 0.5006, 0.3337, 0.056], ["Si", 0.6666, 0.6676, 0.0559], ["Si", 0.833, 0.9995, 0.0556], ["Si", 0.6665, 0.1654, 0.0554], ["Si", 0.8341, 0.4998, 0.056], ["Si", 0.0003, 0.8333, 0.0569], ["Si", 0.0003, 0.3335, 0.0556], ["C", 0.1667, 0.5, 0.0699], ["C", 0.3333, 0.8333, 0.0699], ["C", 0.1667, 1.0, 0.0699], ["C", 0.3333, 0.3333, 0.0699], ["C", 0.5, 0.6667, 0.0699], ["C", 0.5, 0.1667, 0.0699], ["C", 0.6667, 0.5, 0.0699], ["C", 0.8333, 0.8333, 0.0699], ["C", 0.6667, 1.0, 0.0699], ["C", 0.8333, 0.3333, 0.0699], ["C", 0.0, 0.6667, 0.0699], ["C", 0.0, 0.1667, 0.0699], ["Si", 0.1667, 0.5, 0.112], ["Si", 0.3333, 0.8333, 0.112], ["Si", 0.1667, 1.0, 0.112], ["Si", 0.3333, 0.3333, 0.112], ["Si", 0.5, 0.6667, 0.112], ["Si", 0.5, 0.1667, 0.112], ["Si", 0.6667, 0.5, 0.112], ["Si", 0.8333, 0.8333, 0.112], ["Si", 0.6667, 1.0, 0.112], ["Si", 0.8333, 0.3333, 0.112], ["Si", 0.0, 0.6667, 0.112], ["Si", 0.0, 0.1667, 0.112], ["C", 0.1667, 0.6667, 0.126], ["C", 0.3333, 0.0, 0.126], ["C", 0.1667, 0.1667, 0.126], ["C", 0.3333, 0.5, 0.126], ["C", 0.5, 0.8333, 0.126], ["C", 0.5, 0.3333, 0.126], ["C", 0.6667, 0.6667, 0.126], ["C", 0.8333, 0.0, 0.126], ["C", 0.6667, 0.1667, 0.126], ["C", 0.8333, 0.5, 0.126], ["C", 0.0, 0.8333, 0.126], ["C", 0.0, 0.3333, 0.126], ["Si", 0.1667, 0.6667, 0.168], ["Si", 0.3333, 0.0, 0.168], ["Si", 0.1667, 0.1667, 0.168], ["Si", 0.3333, 0.5, 0.168], ["Si", 0.5, 0.8333, 0.168], ["Si", 0.5, 0.3333, 0.168], ["Si", 0.6667, 0.6667, 0.168], ["Si", 0.8333, 0.0, 0.168], ["Si", 0.6667, 0.1667, 0.168], ["Si", 0.8333, 0.5, 0.168], ["Si", 0.0, 0.8333, 0.168], ["Si", 0.0, 0.3333, 0.168], ["C", 1.0, 0.5, 0.1819], ["C", 0.1667, 0.8333, 0.1819], ["C", 0.0, 0.0, 0.1819], ["C", 0.1667, 0.3333, 0.1819], ["C", 0.3333, 0.6667, 0.1819], ["C", 0.3333, 0.1667, 0.1819], ["C", 0.5, 0.5, 0.1819], ["C", 0.6667, 0.8333, 0.1819], ["C", 0.5, 1.0, 0.1819], ["C", 0.6667, 0.3333, 0.1819], ["C", 0.8333, 0.6667, 0.1819], ["C", 0.8333, 0.1667, 0.1819], ["Si", 1.0, 0.5, 0.224], ["Si", 0.1667, 0.8333, 0.224], ["Si", 0.0, 0.0, 0.224], ["Si", 0.1667, 0.3333, 0.224], ["Si", 0.3333, 0.6667, 0.224], ["Si", 0.3333, 0.1667, 0.224], ["Si", 0.5, 0.5, 0.224], ["Si", 0.6667, 0.8333, 0.224], ["Si", 0.5, 1.0, 0.224], ["Si", 0.6667, 0.3333, 0.224], ["Si", 0.8333, 0.6667, 0.224], ["Si", 0.8333, 0.1667, 0.224], ["C", 0.1667, 0.6667, 0.238], ["C", 0.3333, 0.0, 0.238], ["C", 0.1667, 0.1667, 0.238], ["C", 0.3333, 0.5, 0.238], ["C", 0.5, 0.8333, 0.238], ["C", 0.5, 0.3333, 0.238], ["C", 0.6667, 0.6667, 0.238], ["C", 0.8333, 0.0, 0.238], ["C", 0.6667, 0.1667, 0.238], ["C", 0.8333, 0.5, 0.238], ["C", 0.0, 0.8333, 0.238], ["C", 0.0, 0.3333, 0.238], ["H", 0.1667, 0.6667, 0.2618], ["H", 0.3333, 0.0, 0.2618], ["H", 0.1667, 0.1667, 0.2618], ["H", 0.3333, 0.5, 0.2618], ["H", 0.5, 0.8333, 0.2618], ["H", 0.5, 0.3333, 0.2618], ["H", 0.6667, 0.6667, 0.2618], ["H", 0.8333, 0.0, 0.2618], ["H", 0.6667, 0.1667, 0.2618], ["H", 0.8333, 0.5, 0.2618], ["H", 0.0, 0.8333, 0.2618], ["H", 0.0, 0.3333, 0.2618], ["N", 0.1598, 0.835, 0.649], ["Zr", 0.4631, 0.6191, 0.6725], ["O", 0.3792, 0.87, 0.8711], ["N", 0.6646, 0.1101, 0.9171], ["O", 0.8518, 0.1654, 0.9626], ["O", 0.433, 0.3744, 0.8], ["B", 0.6526, 0.8432, 0.7254], ["O", 0.9855, 0.3269, 0.9064], ["N", 0.5897, 0.4725, 0.9036], ["N", 0.0009, 0.9631, 0.9622], ["B", 0.7369, 0.526, 0.8894], ["N", 0.7627, 0.6088, 0.8623], ["Zr", 0.3533, 0.6413, 0.8667], ["O", 0.2058, 0.3319, 0.8164], ["O", 0.0856, 0.0466, 0.9069], ["B", 0.3002, 0.1411, 0.6758], ["B", 0.3178, 0.934, 0.6602], ["O", 0.6655, 0.8105, 0.6473], ["B", 0.821, 0.2022, 0.8462], ["Zr", 0.4602, 0.2122, 0.7776], ["Zr", 0.8494, 0.9906, 0.9369], ["O", 0.0716, 0.4785, 0.7243], ["O", 0.0024, 0.9315, 0.8612], ["O", 0.4348, 0.5116, 0.8392], ["O", 0.7673, 0.6436, 0.7926], ["O", 0.0148, 0.5005, 0.6467], ["O", 0.1466, 0.3329, 0.6463], ["N", 0.9581, 0.4703, 0.7735], ["O", 0.2707, 0.5128, 0.6933], ["B", 0.9004, 0.063, 0.7204], ["O", 0.2015, 0.6726, 0.897], ["N", 0.1323, 0.8297, 0.9621], ["N", 0.6717, 0.3216, 0.6469], ["N", 0.6771, 0.3653, 0.7971], ["Zr", 0.0934, 0.1246, 0.8363], ["O", 0.9567, 0.0478, 0.7466], ["Zr", 0.2225, 0.0169, 0.936], ["B", 0.6669, 0.243, 0.8115], ["B", 0.3188, 0.6744, 0.8069], ["O", 0.0866, 0.3442, 0.7645], ["N", 0.3268, 0.182, 0.9636], ["O", 0.2537, 0.1951, 0.6992], ["B", 0.5677, 0.0436, 0.9389], ["N", 0.1994, 0.5924, 0.8271], ["Zr", 0.0537, 0.4071, 0.8096], ["O", 0.578, 0.3904, 0.7449], ["O", 0.3795, 0.4354, 0.7392], ["O", 0.3133, 0.6555, 0.9636], ["B", 0.5129, 0.335, 0.8874], ["B", 0.9374, 0.7296, 0.7192], ["O", 0.4498, 0.0709, 0.7495], ["B", 0.0902, 0.9551, 0.8859], ["Zr", 0.7732, 0.8085, 0.8674], ["Zr", 0.8444, 0.8625, 0.7788], ["O", 0.9994, 0.4859, 0.9614], ["N", 0.7716, 0.9459, 0.707], ["B", 0.2471, 0.8096, 0.8867], ["N", 0.9719, 0.2547, 0.8516], ["B", 0.721, 0.0792, 0.8913], ["O", 0.5165, 0.7503, 0.7123], ["N", 0.4526, 0.7706, 0.8211], ["B", 0.7627, 0.274, 0.6602], ["Zr", 0.7245, 0.4879, 0.6763], ["O", 0.1934, 0.4226, 0.8781], ["B", 0.5912, 0.8143, 0.8191], ["Zr", 0.1946, 0.5104, 0.9333], ["Zr", 0.5092, 0.3291, 0.9428], ["Zr", 0.8529, 0.8835, 0.6716], ["B", 0.0283, 0.4271, 0.7526], ["N", 0.6812, 0.3349, 0.9623], ["O", 0.5708, 0.7434, 0.8806], ["N", 0.4717, 0.9986, 0.9602], ["Zr", 0.2995, 0.6397, 0.7328], ["O", 0.3825, 0.5775, 0.9134], ["O", 0.5303, 0.5066, 0.646], ["O", 0.9399, 0.7667, 0.749], ["N", 0.8688, 0.6878, 0.6515], ["Zr", 0.1776, 0.2434, 0.7364], ["O", 0.2477, 0.7855, 0.727], ["B", 0.0493, 0.3347, 0.879], ["O", 0.5167, 0.511, 0.9632], ["O", 0.2475, 0.1294, 0.7586], ["O", 0.3535, 0.658, 0.644], ["O", 0.7989, 0.7937, 0.9128], ["O", 0.3094, 0.6454, 0.7765], ["O", 0.5292, 0.1283, 0.8162], ["O", 0.8261, 0.1984, 0.6472], ["O", 0.8494, 0.5793, 0.7153], ["O", 0.6707, 0.827, 0.7548], ["O", 0.8181, 0.4726, 0.9019], ["O", 0.2724, 0.1135, 0.8385], ["Zr", 0.0497, 0.385, 0.6778], ["O", 0.9966, 0.016, 0.6451], ["B", 0.3538, 0.4082, 0.8186], ["Zr", 0.6325, 0.5037, 0.8263], ["N", 0.0127, 0.8287, 0.6956], ["O", 0.7968, 0.2435, 0.8185], ["O", 0.7028, 0.1338, 0.8644], ["O", 0.548, 0.3215, 0.8579], ["N", 0.4226, 0.1979, 0.9025], ["Zr", 0.8048, 0.5221, 0.763], ["B", 0.9913, 0.8187, 0.9619], ["B", 0.5055, 0.4468, 0.7289], ["O", 0.8039, 0.0165, 0.8914], ["O", 0.1729, 0.3544, 0.9618], ["O", 0.5667, 0.513, 0.7017], ["O", 0.0078, 0.0239, 0.8014], ["N", 0.6699, 0.8371, 0.9589], ["N", 0.4411, 0.955, 0.6461], ["B", 0.0266, 0.7803, 0.6651], ["O", 0.8173, 0.3395, 0.6873], ["N", 0.1952, 0.9103, 0.8896], ["Zr", 0.262, 0.978, 0.7264], ["O", 0.32, 0.1883, 0.6468], ["Zr", 0.5875, 0.6655, 0.9268], ["Zr", 0.4092, 0.083, 0.8623], ["Zr", 0.8333, 0.3456, 0.9334], ["N", 0.3253, 0.0276, 0.6847], ["N", 0.7297, 0.8479, 0.8214], ["O", 0.8611, 0.6903, 0.9655], ["O", 0.9925, 0.1922, 0.7055]]}, "definitions": "The barrier for holes is the channel's valence edge less the insulator's, and that for electrons is the insulator's conduction edge less the channel's. By our own rule, the glass's valence edge passes over one filled level for every 20 anions, which in oxides usually puts it 0.2 to 0.7 eV under the highest, and with nitrogen can put it further. Its conduction edge passes over up to as many empty levels that are spread over fewer than ten atoms.", "run_times": ["r²SCAN and HSE06 on the channel's crystal (8 atoms): 8 s on 16 vCPUs (Intel Xeon).", "melt, quench and vibrations of the glass with PET-MAD, 6 runs (116 atoms): 2,058 to 3,428 s each on 4 vCPUs (AMD EPYC).", "r²SCAN relaxation of the glass in the DFT code, 6 runs (116 atoms): 168 to 558 s each on 16 vCPUs (AMD EPYC, Intel Xeon).", "levels of the glass in the DFT code, once with HSE06 and twice with dielectric-dependent PBE0, 6 runs (116 atoms): 211 to 579 s each on 16 vCPUs (AMD EPYC, Intel Xeon).", "melt and quench of the insulator on the channel with PET-MAD, 10 runs (289 atoms): 886 to 1,670 s each on 16 vCPUs (AMD EPYC, Intel Xeon).", "r²SCAN relaxation of the stack in the DFT code, 10 runs (385 atoms): 208 to 680 s each on 16 vCPUs (AMD EPYC, Intel Xeon)."]}